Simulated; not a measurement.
{"formula": "Ga2AsP", "space_group": "P-4m2", "property": "point defect", "of": {"defect": "C on As's site"}, "method": {"name": "r²SCAN supercell at one k-point, searched from several starting structures in PBEsol, corrected for its size, and set against HSE06's band edges", "program": "VASP 6.6.1, with our DFT code for the band edges and the permittivity, and pydefect 0.10.1 for the correction", "known_error": "Twenty-four acceptors' levels were 0.26 eV from measured ones on average, and mostly too deep; formation energies were 0.5 eV off for Schottky and Frenkel pairs, nearly all in halides, and a like calculation of neutral oxygen vacancies was 0.8 eV off."}, "notes": ["Charges from +1 to −1 were calculated, in a supercell of 48 atoms whose images lie 10.4 Å apart. There, at one mean-value k-point, away from Γ, VASP relaxed seven defect structures with PBEsol, and then, with r²SCAN, the best at each charge that the defect held. A relaxation stops, often at its first step in the second functional, once it is predicted to gain under 4 meV more in the first or 8 meV in the second, and that gain is counted. One that runs out of steps may have up to 50 meV left. The size correction (after Kumagai and Oba) uses a static permittivity of 12.3.", "Only the nearest neighbours are listed, so longer bonds may be left out.", "The remaining notes are on the crystal's structure and ground state.", "The gap in r²SCAN is typically 20 to 30% too narrow, by our tests."], "caution": "Some of these results are doubtful; see the notes after them.", "structure": {"cell": {"a": 3.929, "c": 5.559}, "sites": [["Ga", "2g", 0, 0.5, 0.2585], ["As", "1a", 0, 0, 0], ["P", "1c", 0.5, 0.5, 0.5]], "relaxed_in": "r²SCAN", "starting_structure": "an ordered model of a disordered alloy, made by putting other elements into a structure from the Materials Project or the Crystallography Open Database and relaxing it with the learned potential PET-OMat"}, "values": {"host_band_gap_eV": 1.89, "stable_charges": [0, -1], "transition_levels": [{"charges": "0/-1", "above_valence_band_eV": 0.03, "below_conduction_band_eV": 1.86, "kind": "shallow acceptor"}], "formation_energy_with_fermi_level_at_valence_band_top_eV": {"0": 2.13, "-1": 2.16}, "formation_energy_with_fermi_level_in_mid_gap_eV": 1.21, "growth_for_these_energies": {"favours_the_defect": "most", "chemical_potentials_from_elements_at_0_K_eV": {"C": 0.0, "As": -0.91}, "in_equilibrium_with": ["the phases into which the crystal would decompose, in its place", "elemental C", "elemental Ga", "solid GaP from the Materials Project"]}}, "ground_state": {"method": "r²SCAN", "program": "our DFT code", "energy_above_hull_meV_per_atom": 8, "magnetic_order": "none"}, "notes_on_the_results": {"notes": ["Aligned by the mean electrostatic potential, HSE06's valence-band top lies 0.20 eV below r²SCAN's, and its conduction-band bottom 0.14 eV above r²SCAN's, whose gap is 1.55 eV with the supercell's settings. Unless it is said below, a deep level stays put while those edges move, so its depth changes by that edge's shift.", "The level (0/−1) is shallow: no deeper state of its hole was found by a search that began in PBEsol, and a hydrogen-like model with a calculated band mass of 0.34 free-electron masses binds it by roughly 0.03 eV.", "At a charge of −1, it has 4 Ga at 2.04 Å, where As had 4 Ga at 2.43 Å.", "These energies put the crystal 8 meV per atom above its competing phases of other formulas, which is within the functional's error, so it is taken as level with them, which narrows the chemical potentials' range or fixes them.", "With the Fermi level at the valence-band top, the formation energy is 3.37 eV at a charge of +1. By these runs that charge is never stable, and in a larger cell the defect may not keep it.", "Another form of this crystal is 4 meV per atom lower, so this one may be unstable to a distortion that this supercell can't hold."]}, "run_times": {"this_property": ["Our DFT code, r²SCAN single point (4 atoms, 96 k-points): 5 s on 4 vCPUs (AMD EPYC).", "Our DFT code, HSE06 single point with band energies (4 atoms, 108 k-points, bands at 1 k-point): 13 s on 16 vCPUs (AMD EPYC).", "Our DFT code, r²SCAN single point with band energies (4 atoms, 216 k-points, bands at 4 k-points): 7 s on 4 vCPUs (AMD EPYC).", "Our DFT code, r²SCAN DFPT Γ-point phonons, permittivity and Born charges with their ground state (4 atoms, 245 k-points, 1,183-point k-mesh for the density and further k-points of its own for the field's response): 41 s on 4 vCPUs (AMD EPYC).", "pydefect, finite-size charge corrections, 6 runs: 2 s each on 4 vCPUs (AMD EPYC), summing to 12 s.", "Its runs, timed or not, include those on the perfect crystal, and any on an element, but not those behind its hull of competing phases."]}}